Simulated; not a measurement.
{"formula": "TaFeGe", "space_group": "Pnma", "property": "altermagnetism and spin splitting", "method": {"name": "r²SCAN", "program": "The DFT code and BoltzTraP2 26.3.1", "known_error": "Its classing of a given order agreed with a second analysis for all 137 antiferromagnets in our tests, and r²SCAN overstated the largest splitting by 40% in the one metal that we set against photoemission (Yang et al., arXiv:2405.12575)."}, "notes": ["These values belong to the calculated collinear order, which may well not be the real one, and another order would have others.", "A mean splitting is over a k-mesh with points where symmetry allows no splitting, which in our tests made it typically 5% too low, and can hide most of a small one.", "The search can miss an order that alternates from cell to cell, which would be no altermagnet. In our tests on 166 altermagnets that such a search had put below all other sorts of order, a missed one cut that lead by over 25% in a quarter of them, and lay below the altermagnet in two.", "The remaining notes are on the crystal's structure and ground state.", "r²SCAN can give a metal moments that are too large, or that the real one lacks, and can choose the wrong order."], "caution": "Some of these results are doubtful; see the notes after them.", "values": {"is_altermagnet": true, "largest_spin_moment_within_a_sphere_μB": 2.51, "wave_type": "d", "mean_splitting_in_the_top_1_eV_of_filled_states_eV": 0.089, "mean_splitting_in_the_bottom_1_eV_of_empty_states_eV": 0.06, "largest_splitting_in_those_filled_states_eV": 0.456, "largest_spin_polarisation_of_a_current_percent": null, "is_clearly_below_other_sorts_of_order": null, "best_other_order_less_best_altermagnet_meV_per_magnetic_atom": 14}, "structure": {"cell": {"a": 6.413, "b": 3.565, "c": 7.626}, "sites": [["Ta", "4c", 0.0378, 0.25, 0.1627], ["Fe", "4c", 0.1351, 0.25, 0.5615], ["Ge", "4c", 0.2634, 0.25, 0.8643]], "relaxed_in": "r²SCAN", "starting_structure": "a calculated one from the Materials Project"}, "ground_state": {"method": "r²SCAN", "program": "dft", "energy_above_hull_meV_per_atom": 0, "magnetic_order": "antiferromagnetic"}, "notes_on_the_results": {"notes": ["In the calculated order, spins are parallel out to 3.57 Å, and opposed in all of the Fe–Fe pairs at 4.31 Å and in all at 4.46 Å. The real crystal's pattern can be another.", "It is an altermagnet, of d-wave type. No translation or inversion takes one spin's atoms to the other's, but a twofold screw rotation does. So the two spins' bands are split, with a sign that changes across two surfaces through Γ. Of the orders that were searched, the best that isn't an altermagnet lies 14 meV per Fe higher.", "The splittings leave out spin–orbit coupling, and are between each band and the same band of the other spin at its k-point. The largest splitting found in the top 1 eV of the filled states is 0.46 eV, between −0.52 and −0.06 eV from the Fermi level, at a point near k = (0.29, 0.46, 0.17). Bands are paired in order of energy, which understates a splitting where they cross. By BoltzTraP2, at 300 K and with one relaxation time for both spins, a current is polarised by 0% at most, which is less than the k-mesh resolves. Here k is in the reciprocal axes of the conventional cell."]}, "run_times": {"this_property": ["BoltzTraP2, band interpolation and Boltzmann transport for one spin (12 atoms, 7 bands, 301 irreducible k-points): 3 s on 16 vCPUs (AMD EPYC)."]}}